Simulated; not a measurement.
{"molecule": "Ni(CO)3(OH2)", "what": "The cross section and rate for the ionisation of aquatricarbonylnickel by electrons, with its polarisability, in the gas", "formula": "C3H2NiO4", "ligands": {"CO": "carbonyl", "OH2": "aqua"}, "about": "Each species is calculated as one molecule in vacuum, in its lowest form found. Molecules are chosen to fill series, and some have never been made.", "series": ["The ions of M(CO)3(OH2), in the gas", "The ions of Ni(CO)3L (L neutral), in the gas"], "method": {"structure": "The lowest form found of the neutral, a singlet, from starts that the learned potential OrbMol-v2 proposed. It was relaxed in ωB97X-D3(BJ), in PySCF.", "cross_section": "The binary-encounter-Bethe (BEB) model of Kim and Rudd (Phys. Rev. A 50, 3954), a formula with no fitted constant, on the binding and kinetic energies of Hartree–Fock orbitals from PySCF 2.15.1. Those are in def2-TZVP. The level with the largest share (66%) of the orbital that ωB97X-D3(BJ)'s ion lacks is moved to ωB97M-V's vertical ionisation energy, as is any that lies above that, and the others keep Hartree–Fock's energies, which are often too deep. The rates depend strongly on those levels, so they're rougher than the peak. It's the total over all the ions that a collision gives, but leaves out excitation followed by autoionisation. Orbitals of like energies are listed together. Atoms beyond Ne have that basis uncontracted, and SBKJC core potentials, after Huo and Kim (Chem. Phys. Lett. 319, 576). Ionisation from those cores is left out.", "on_G₀W₀'s_levels": "The same sum, on ωB97X-D3(BJ)'s orbitals in that basis, with their binding energies from PySCF's G₀W₀ (density-fitted, by analytic continuation), and with no level moved. Each estimates a band of the photoelectron spectrum, without spin–orbit coupling, though beyond about 20 eV a real band often breaks up into satellites. Levels that DFT puts deeper than 40 eV only keep DFT's energies, and are marked so. A level's make-up is Löwdin's, in the free atoms' orbitals.", "dipole_and_polarisability": "ωB97M-V without its VV10 term, in PySCF, with all electrons in x2c-TZVPPall and diffuse functions. The polarisability is the electronic part alone, from the dipole in small static fields."}, "checks_against_measurements": ["On 1 measured peak cross section of a transition metal's compound, BEB on Hartree–Fock's levels is off by 0.30 Å² (2.0%), but that is too few to judge. BEB on G₀W₀'s levels is off by 9.7%.", "The rates, and the cross sections away from the peak, aren't checked.", "On 23 measured first photoelectron bands of transition metals' compounds (mostly closed shells), G₀W₀ is off by a mean of 0.25 eV (2.6%) and at most 0.7 eV, which passes the limit of 5% that was set beforehand. Their deeper levels aren't checked.", "On 16 measured polarisabilities (of hydrides, halides, three metallocenes and OsO4), ωB97M-V is off by a mean of 0.31 Å³ (3.6%), which passes the limit of 6% that was set beforehand, as do its trends. It had no case like this one, so this counts as unchecked."], "doubts": ["Some of these results are doubtful; see the notes after them."], "vertical_ionisation_energy_eV": {"ωB97M-V": 7.55, "PBE0-D3(BJ)": 7.72, "r²SCAN-D4": 8.25, "B2GP-PLYP-D3(BJ)": 9.57, "CCSD(T)": 8.16}, "Hartree–Fock_orbitals_[binding_eV,kinetic_eV,electrons]": [[9.3, 156.9, 2], [9.5, 161.8, 2, "moved to the ionisation energy"], [10.6, 198.8, 2], [11.5, 207.8, 4], [15.3, 66.8, 2], [16.7, 69.5, 4], [17.1, 54.4, 2], [17.2, 56.7, 12], [18.2, 50.7, 2], [20.6, 48.9, 2], [21.7, 69.7, 6], [37.9, 71.3, 2], [40.8, 77.8, 6], [84.7, 125.6, 6], [130.5, 66.2, 2], [309.2, 436.2, 6], [561.5, 794.4, 8]], "BEB_cross_section_Å²": {"8 eV": 0.0305, "10 eV": 0.211, "12 eV": 0.509, "15 eV": 1.05, "20 eV": 2.67, "30 eV": 6.61, "50 eV": 10.8, "70 eV": 12.5, "100 eV": 13.2, "200 eV": 12.0, "500 eV": 8.01, "1000 eV": 5.14}, "its_peak": {"eV": 108, "Å²": 13.2}, "BEB_rate_coefficient_for_Maxwellian_electrons_m³_per_s": {"kT = 2 eV": {"value": 2.8e-16, "with_the_methods'_highest_and_lowest_ionisation_energies": [1.5e-16, 2.8e-16]}, "kT = 3 eV": {"value": 1.8e-15, "with_the_methods'_highest_and_lowest_ionisation_energies": [1.3e-15, 1.8e-15]}, "kT = 5 eV": {"value": 1.1e-14, "with_the_methods'_highest_and_lowest_ionisation_energies": [9.4e-15, 1.1e-14]}, "kT = 10 eV": {"value": 6.6e-14, "with_the_methods'_highest_and_lowest_ionisation_energies": [6.1e-14, 6.6e-14]}}, "on_G₀W₀'s_levels": {"G₀W₀_levels_[binding_eV,kinetic_eV,electrons,make-up]": [[7.7, 197.8, 2, "78% Ni 3d"], [7.8, 169.0, 4, "64% Ni 3d"], [8.5, 203.9, 4, "86% Ni 3d"], [13.7, 67.2, 2, "93% O 2p"], [14.5, 75.2, 4, "31% C 2s, 24% C 2p"], [15.5, 64.2, 2, "70% O 2p"], [15.7, 55.4, 12, "67% O 2p, 29% C 2p"], [16.1, 53.5, 2, "40% O 2p, 22% C 2p"], [18.7, 72.1, 4, "56% O 2p, 20% O 2s"], [18.9, 62.3, 2, "38% O 2p, 26% C 2s"], [19.9, 50.3, 2, "69% O 2p, 28% H 1s"], [33.4, 71.8, 2, "70% O 2s, 25% H 1s"], [34.6, 79.0, 6, "58% O 2s"], [73.1, 125.5, 6, "99% Ni 3p", "DFT's"], [114.0, 66.0, 2, "97% Ni 3s", "DFT's"], [282.6, 435.4, 6, "99% C 1s", "DFT's"], [524.8, 793.7, 8, "100% O 1s", "DFT's"]], "BEB_cross_section_Å²": {"8 eV": 0.0419, "10 eV": 0.558, "12 eV": 1.11, "15 eV": 1.91, "20 eV": 4.5, "30 eV": 9.16, "50 eV": 13.8, "70 eV": 15.6, "100 eV": 16.2, "200 eV": 14.5, "500 eV": 9.55, "1000 eV": 6.1}, "its_peak": {"eV": 101, "Å²": 16.2}, "BEB_rate_coefficient_for_Maxwellian_electrons_m³_per_s": {"kT = 2 eV": 6e-16, "kT = 3 eV": 3.5e-15, "kT = 5 eV": 1.9e-14, "kT = 10 eV": 9.5e-14}, "agreement": "Its first level, at 7.73 eV, is 2% above ωB97M-V's vertical ionisation energy without its spin–orbit shift. Its peak is 22% above that on Hartree–Fock's levels, and its rate at kT = 3 eV is 90% above theirs."}, "in_ωB97M-V": {"dipole_moment_D": 3.61, "mean_polarisability_Å³": 12.2}, "atoms_in_ωB97X-D3(BJ)_Å": "Ni 0.000 0.000 0.000; C -1.681 0.666 -0.023; O -2.705 1.159 -0.043; C 0.934 0.311 1.508; O 1.529 0.593 2.437; C 0.916 0.266 -1.535; O 1.493 0.515 -2.482; O -0.346 -2.257 0.010; H 0.505 -2.705 0.033; H -0.795 -2.504 0.824", "notes_on_the_results": {"doubts": ["ωB97M-V is 0.61 eV from CCSD(T) for the vertical ionisation energy, so the main value is unsure.", "CCSD(T) is unsure, since its triples move it by 1.04 eV for the vertical ionisation energy.", "The double hybrid lies 1.31 eV outside the other functionals' range for the vertical ionisation energy. Either side may be wrong, as where one determinant describes a species badly.", "In B2GP-PLYP-D3(BJ), Ni(CO)3(OH2)⁺ at the neutral's structure slid away from the electronic state that it started in."]}, "run_times": ["ωB97X-D3(BJ) relaxations of a neutral species, with its vibrations, and its single points in four functionals and with spin–orbit coupling, and its ions at that structure, its Hartree–Fock orbitals and its dipole in small fields, in PySCF (10 atoms): 901 s on 8 vCPUs (AMD EPYC).", "ωB97X-D3(BJ) single points of a neutral and its cation, with the neutral's Hartree–Fock orbitals and G0W0 levels, in PySCF (10 atoms): 129 s on 8 vCPUs (Intel Xeon)."]}